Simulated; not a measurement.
{"material": "amorphous Sn₅₅Ga₂₅Si₂₀ oxide", "family": "amorphous oxide semiconductors", "design": {"base": "Sn", "second": "Si", "second_percent": 20, "third": "Ga", "third_percent": 25, "fourth": null, "fourth_percent": 0}, "nominal_atomic_percent": {"Ga": 8.7, "O": 65.22, "Si": 6.96, "Sn": 19.13}, "method": "One cell of this glass, which learned potentials quenched from the melt and DFT then relaxed. One cell's values scatter about the glass's. Springs kept the hot anions from pairing. So fast a quench leaves more disorder than a real glass has, and the composition may really crystallise or unmix. VASP then calculated the cells in r²SCAN+rVV10 at one k-point, without spin. A cell counts as relaxed if no force is over 0.15 eV/Å. A learned potential proposes how the ions follow a strain or a field, and directions in which it slides are pinned. That can leave one cell's modulus a fifth too high. The moduli are Voigt's averages, an upper bound. Neighbours are counted within 1.32 times the cation's usual distance to its three nearest anions, and their means are over the cations. The mean bond length averages each kind of bond's median. The formation energy is from the elements' crystals and molecules, whose runs had their own cutoff and k-meshes, with no correction. The electrons' responses are plain r²SCAN's. ε∞ is from our DFT code, by perturbation theory on a 3×3×3 mesh, with the cells as VASP had relaxed them. The ions' part of κ is VASP's, with Born charges from a finite field at one k-point. The spectrum is VASP's, of independent electrons on a 3×3×3 mesh, with the empty bands raised by HSE06's shift. Tauc's line is fitted where α is 30,000 to 200,000 per cm, and no gap is given where it ends well below the cells' lowest transitions. The index is at 633 nm, from our DFT code's ε∞, with that spectrum's dispersion.", "check_against_measurements": {"summary": "Against measurements on dense films and bulk glasses of oxides and oxynitrides, this method's mean error, and its root-mean-square error in a change, were: density 1% low and 5% (45 cases); Young's modulus 18% low and 21% (29 cases); index 1% high and 3% (34 cases); dielectric constant κ 3% low and 37% (76 cases); Tauc gap 13% low and 23% (31 cases, and 1 with no value). Over amorphous materials of all sorts, they were 1% high and 2% for 50 bond lengths, and 1% high and 13% for 53 coordination numbers. No formation energy or thermal conductivity was compared. Those cases had ε∞ from VASP's finite field at one k-point, so the index and κ with our DFT code's ε∞ haven't been compared with measurements.", "properties": {"density": {"bar": "met", "least_change_taken_as_resolved": "12%"}, "Young's modulus": {"bar": "missed, with an error in a change of 21% (23% among films), against a bar of 11% and 64% for predicting no change", "least_change_taken_as_resolved": "26%"}, "refractive index": {"bar": "missed, with an error in a change of 4.1% among films, against a bar of 3.5% and 19% for predicting no change", "least_change_taken_as_resolved": "7%"}, "dielectric constant κ": {"bar": "missed, with an error in a change of 37% (45% among films), against a bar of 15% and 90% for predicting no change", "least_change_taken_as_resolved": "57%"}, "mean bond length": {"bar": "missed, with an error in a change of 2.7% among films, against a bar of 2% and 22% for predicting no change", "least_change_taken_as_resolved": "4%"}, "mean coordination number": {"bar": "missed, with an error in a change of 13% (15% among films), against a bar of 10% and 69% for predicting no change", "least_change_taken_as_resolved": "17%"}}}, "atoms_in_the_cell": {"Ga": 10, "O": 67, "Si": 7, "Sn": 19}, "density_g_per_cm3": 5.556, "youngs_modulus_gpa": 132.087, "mean_coordination": 5.361, "mean_bond_length_angstrom": 1.966, "formation_energy_ev_per_atom": -2.043, "static_dielectric_constant": 11.8, "refractive_index": 1.958, "tauc_gap_ev": 3.126, "bulk_modulus_gpa": 115.786, "shear_modulus_gpa": 50.42, "electronic_dielectric_constant": 3.713, "hse06_gap_between_levels_at_gamma_ev": 2.861, "failures": [], "structure_from_the_learned_potential": {"cubic_cell_side_angstrom": 10.833, "positions_angstrom": {"Ga": [[4.672, 9.215, 3.268], [9.689, 9.305, 0.889], [1.833, 2.753, 4.463], [4.817, 10.581, 6.18], [6.555, 1.144, 3.988], [6.494, 10.59, 0.98], [2.595, 3.243, 7.734], [0.007, 4.824, 4.001], [2.496, 8.837, 5.253], [8.462, 6.7, 9.605]], "O": [[2.568, 3.362, 9.663], [0.797, 4.171, 7.754], [8.342, 2.049, 3.65], [6.134, 1.206, 2.033], [2.506, 8.19, 10.573], [1.858, 4.473, 3.651], [4.503, 8.814, 9.181], [6.447, 10.456, 9.91], [5.241, 2.67, 3.922], [9.512, 1.766, 8.643], [10.197, 10.701, 2.211], [7.295, 4.554, 9.025], [4.601, 5.374, 4.837], [8.278, 5.541, 0.372], [3.054, 2.85, 1.341], [0.298, 1.832, 10.771], [6.316, 8.303, 3.545], [9.631, 8.573, 6.225], [7.802, 9.456, 1.61], [10.106, 5.876, 5.375], [0.034, 6.364, 2.876], [10.648, 4.748, 10.234], [0.374, 9.694, 4.449], [6.398, 1.793, 5.927], [4.173, 5.008, 2.118], [4.007, 5.882, 9.81], [9.692, 7.562, 0.138], [0.174, 3.275, 5.146], [1.633, 7.241, 4.76], [9.721, 4.096, 2.569], [5.247, 10.693, 4.404], [8.549, 8.455, 8.681], [4.427, 6.562, 7.372], [5.386, 3.672, 0.088], [0.997, 1.325, 3.644], [8.983, 8.063, 3.342], [4.092, 7.87, 4.667], [2.493, 0.119, 1.157], [1.344, 6.429, 8.788], [2.911, 9.719, 3.583], [10.649, 10.135, 8.04], [2.928, 10.568, 6.03], [7.935, 10.433, 4.07], [1.6, 5.965, 0.816], [4.869, 0.456, 7.859], [9.594, 1.049, 6.044], [4.98, 9.531, 1.384], [0.795, 8.627, 1.588], [7.848, 4.556, 4.433], [3.139, 7.474, 2.208], [8.744, 3.428, 6.885], [3.086, 2.931, 5.789], [4.462, 1.021, 10.418], [7.493, 7.086, 6.082], [6.668, 2.018, 8.907], [6.613, 6.998, 9.184], [2.186, 8.543, 7.253], [9.453, 10.578, 10.437], [7.916, 10.39, 7.46], [8.526, 2.134, 0.235], [7.111, 3.762, 2.045], [1.467, 1.693, 7.523], [4.402, 3.685, 7.735], [6.352, 4.865, 6.634], [2.322, 10.817, 9.471], [5.638, 8.948, 6.664], [9.544, 5.893, 8.189]], "Si": [[9.694, 1.325, 10.258], [5.556, 0.911, 9.218], [7.725, 9.014, 3.234], [8.262, 3.639, 3.204], [0.177, 5.35, 8.772], [9.31, 9.396, 7.536], [1.936, 7.542, 1.135]], "Sn": [[7.44, 3.736, 10.794], [10.163, 5.759, 1.095], [10.574, 2.599, 6.997], [8.365, 5.309, 6.272], [1.692, 10.486, 7.638], [7.858, 1.594, 7.314], [1.318, 10.357, 2.669], [10.456, 7.743, 4.615], [6.515, 8.882, 8.473], [5.526, 5.252, 8.547], [3.063, 7.376, 8.651], [3.682, 9.853, 10.71], [2.231, 1.672, 10.706], [3.209, 4.672, 0.338], [3.123, 6.07, 3.653], [5.096, 3.087, 1.999], [5.583, 7.036, 5.705], [9.792, 0.58, 4.101], [5.079, 3.539, 5.743]]}}, "structure_relaxed_by_dft": {"cubic_cell_side_angstrom": 10.805, "positions_angstrom": {"Ga": [[4.645, 9.184, 3.231], [9.666, 9.261, 0.884], [1.843, 2.737, 4.434], [4.814, 10.616, 6.145], [6.54, 1.135, 3.961], [6.505, 10.562, 0.958], [2.581, 3.25, 7.72], [0.008, 4.798, 3.989], [2.478, 8.833, 5.238], [8.428, 6.675, 9.585]], "O": [[2.544, 3.36, 9.655], [0.795, 4.167, 7.719], [8.312, 2.056, 3.669], [6.121, 1.206, 2.012], [2.495, 8.173, 10.532], [1.866, 4.462, 3.639], [4.495, 8.799, 9.146], [6.427, 10.44, 9.866], [5.233, 2.671, 3.916], [9.492, 1.77, 8.636], [10.146, 10.668, 2.207], [7.299, 4.562, 9.007], [4.608, 5.372, 4.827], [8.247, 5.523, 0.394], [3.046, 2.834, 1.368], [0.297, 1.816, 10.777], [6.299, 8.247, 3.57], [9.612, 8.533, 6.22], [7.778, 9.392, 1.606], [10.084, 5.847, 5.371], [0.047, 6.347, 2.863], [10.616, 4.725, 10.203], [0.376, 9.662, 4.449], [6.347, 1.741, 5.926], [4.183, 5.009, 2.111], [3.996, 5.866, 9.77], [9.679, 7.525, 0.129], [0.172, 3.246, 5.125], [1.636, 7.208, 4.755], [9.699, 4.071, 2.555], [5.22, 10.665, 4.35], [8.529, 8.434, 8.673], [4.439, 6.564, 7.332], [5.363, 3.663, 0.075], [0.984, 1.319, 3.621], [8.968, 8.016, 3.343], [4.066, 7.862, 4.646], [2.487, 0.11, 1.161], [1.343, 6.42, 8.759], [2.887, 9.695, 3.561], [10.635, 10.112, 8.026], [2.915, 10.575, 6.0], [7.915, 10.391, 4.06], [1.603, 5.937, 0.807], [4.808, 0.485, 7.852], [9.576, 1.025, 6.036], [4.985, 9.498, 1.365], [0.781, 8.603, 1.57], [7.829, 4.576, 4.418], [3.136, 7.461, 2.191], [8.723, 3.403, 6.853], [3.081, 2.929, 5.776], [4.446, 1.037, 10.413], [7.464, 7.073, 6.14], [6.646, 2.037, 8.887], [6.58, 6.991, 9.172], [2.194, 8.53, 7.226], [9.41, 10.54, 10.411], [7.895, 10.362, 7.445], [8.487, 2.112, 0.253], [7.08, 3.753, 2.044], [1.467, 1.693, 7.515], [4.386, 3.688, 7.732], [6.361, 4.801, 6.628], [2.322, 10.797, 9.45], [5.624, 8.966, 6.625], [9.513, 5.875, 8.158]], "Si": [[9.666, 1.315, 10.246], [5.527, 0.933, 9.198], [7.706, 8.964, 3.233], [8.234, 3.643, 3.196], [0.176, 5.339, 8.742], [9.294, 9.368, 7.529], [1.929, 7.52, 1.12]], "Sn": [[7.419, 3.724, 10.768], [10.137, 5.734, 1.092], [10.549, 2.581, 6.979], [8.348, 5.295, 6.272], [1.702, 10.47, 7.617], [7.836, 1.588, 7.3], [1.299, 10.33, 2.655], [10.444, 7.71, 4.613], [6.497, 8.866, 8.433], [5.523, 5.249, 8.515], [3.069, 7.36, 8.618], [3.678, 9.826, 10.68], [2.231, 1.666, 10.692], [3.216, 4.659, 0.336], [3.121, 6.062, 3.644], [5.078, 3.075, 1.993], [5.58, 7.07, 5.657], [9.763, 0.583, 4.092], [5.061, 3.534, 5.733]]}}, "run_times": ["r²SCAN response to a field in our DFT code, 4 runs (98 to 103 atoms): 27 to 31 s each on one H100."]}